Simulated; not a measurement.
{"formula": "Mg3Fe3(PO4)4", "space_group": "P1", "property": "band gap and magnetic moments under pressure", "method": {"name": "r²SCAN+U (U = 2.5 eV on Fe), from cells of slightly less and more volume with the shape and atoms relaxed, at 0 K", "program": "dft", "known_error": "In our tests of r²SCAN on nine mostly stiff crystals without moments, the gap's dE/d ln V was on average 1.0 eV from the measured one and its dE/dP 7 meV per GPa, though a soft crystal's error per GPa can be many times that, and those tests say nothing of a magnet's slopes."}, "notes": ["The remaining notes are on the crystal's structure and ground state.", "In our tests on oxides, the gap in r²SCAN with a U missed measured ones by 0.5 eV on average, and was about as often too wide as too narrow.", "r²SCAN+U can choose the wrong magnetic order, or give one to a crystal that really has none."], "caution": "Some of these results are doubtful; see the notes after them.", "structure": {"cell": {"a": 5.141, "b": 7.62, "c": 8.31, "alpha": 90.2, "beta": 90.29, "gamma": 94.63}, "sites": [["Mg", "1a", 0, 0, 0], ["Mg", "1a", 0.0946, 0.1108, 0.6477], ["Mg", "1a", 0.503, 0.4981, 0.5016], ["Fe", "1a", 0.4134, 0.377, 0.1477], ["Fe", "1a", 0.5943, 0.6167, 0.8557], ["Fe", "1a", 0.9155, 0.8812, 0.3553], ["P", "1a", 0.0415, 0.6985, 0.6935], ["P", "1a", 0.4651, 0.7986, 0.1927], ["P", "1a", 0.5381, 0.1983, 0.8059], ["P", "1a", 0.9672, 0.2989, 0.3121], ["O", "1a", 0.0483, 0.2378, 0.1423], ["O", "1a", 0.0621, 0.8596, 0.5821], ["O", "1a", 0.1823, 0.4389, 0.3639], ["O", "1a", 0.2008, 0.8801, 0.1949], ["O", "1a", 0.3067, 0.6189, 0.6949], ["O", "1a", 0.3148, 0.0645, 0.8587], ["O", "1a", 0.4469, 0.2593, 0.6385], ["O", "1a", 0.4419, 0.6381, 0.0792], ["O", "1a", 0.5633, 0.3557, 0.9238], ["O", "1a", 0.5517, 0.7422, 0.363], ["O", "1a", 0.6812, 0.9345, 0.1361], ["O", "1a", 0.7001, 0.3762, 0.3096], ["O", "1a", 0.8011, 0.1165, 0.8016], ["O", "1a", 0.8254, 0.5621, 0.6365], ["O", "1a", 0.958, 0.7555, 0.8642], ["O", "1a", 0.9537, 0.1434, 0.4302]], "relaxed_in": "r²SCAN+U (U = 2.5 eV on Fe)", "starting_structure": "a calculated one from the Materials Project"}, "values": {"gap_slope_with_pressure_meV_per_GPa": null, "gap_slope_with_log_volume_eV": null, "least_direct_gap_slope_with_log_volume_eV": 1.09, "log_moment_slope_with_log_volume": 0.01, "hydrostatic_bulk_modulus_GPa": 72.1}, "ground_state": {"method": "r²SCAN+U", "program": "dft", "energy_above_hull_meV_per_atom": 7, "band_gap_eV": 3.29, "magnetic_order": "ferrimagnetic", "kind_of_order_is_decided_in_this_method": false}, "notes_on_the_results": {"notes": ["With 2% less and more volume (steps of 0.02 in ln V), and the shape and atoms relaxed, in the same magnetic order, the pressure changes by +1.48 and −1.41 GPa, which is a bulk modulus of 72.1 GPa. Each 1% of volume changes a by 0.04%, b by 0.55% and c by 0.42%, and the angles too.", "The r²SCAN+U gap changes by −20 meV when squeezed and by +1 meV when stretched. Those make no single slope. The squeezed side alone gives a dE/d ln V of 1.02 eV and the stretched side 0.07, and neither counts as a result.", "The least direct gap changes by −25 meV when squeezed and by +19 meV when stretched, so its dE/d ln V is 1.09 eV and its dE/dP is −15.2 meV per GPa.", "The integral of the spin density's size, which is 0.46 μB per atom, changes by −0.03% when squeezed and by +0.02% when stretched, so d ln m/d ln V is 0.01. The net moment doesn't change.", "The remaining notes are on the crystal's structure and ground state.", "The magnetic order is undecided, since the lowest states are too close to rank with confidence."]}, "run_times": {"this_property": ["r²SCAN+U relaxation in a fixed cell, 9 runs (26 atoms, 144 k-points, spin-polarised): from 2.6 min (3 steps) to 5.8 min (5 steps) on 16 vCPUs (AMD EPYC), summing to 36 min.", "r²SCAN+U single point with band energies, 3 runs (26 atoms, 144 k-points, bands at 68 k-points, spin-polarised): 71 s to 2.1 min each on 16 vCPUs (AMD EPYC), summing to 4.6 min.", "Together these used 11 vCPU-hours."]}}